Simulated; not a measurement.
{"formula": "Fe3Sn2", "space_group": "R-3m", "property": "relaxed structure and ground state", "method": {"name": "HSEsol", "program": "dft", "in_general": "The crystal is relaxed with density functional theory in a plane-wave PAW code, using HSEsol, a hybrid of PBEsol with a quarter of exact exchange at short range, with spin. DFT starts from a learned potential's guess (PET-MAD or PET-OMat) where that lies near the starting structure, and from the starting structure too where the guess goes far. A few collinear magnetic orders are tried wherever a moment survives, and the relaxation keeps the starting symmetry unless such an order lowers it. All this is at 0 K, for perfectly ordered crystals, without zero-point energy, spin–orbit coupling, a Hubbard U or long-range dispersion forces. Here r²SCAN relaxes each crystal first and searches its magnetic orders. HSEsol then relaxes it again on a coarser k-mesh, and its energy is corrected to the usual mesh by the change that r²SCAN shows between the two. In HSE06, where we tested it, that leaves an error of about 2 meV per atom in an insulator, and up to 20 in a metal. Where both functionals give a crystal no moments and a gap of over 0.15 eV, and r²SCAN shows that the coarser mesh displaces its structure, that is corrected in the same way.", "caveats": ["In a magnetic alloy or element, HSEsol has several states of the d orbitals, and one of lower symmetry may lie below this one. In our tests in HSE06 one did in four of eight such metals, by 0.04 to 0.21 eV per atom. Opposed spins can themselves lower the symmetry and reach such a state, so the difference between the two orders may be off by as much.", "HSEsol keeps HSE06's screening length, which HSE06's authors chose partly by its agreement with 13 solids' measured band gaps."]}, "notes": ["In a magnetic alloy or element, HSEsol has several states of the d orbitals, and one of lower symmetry may lie below this one. In our tests in HSE06 one did in four of eight such metals, by 0.04 to 0.21 eV per atom. Opposed spins can themselves lower the symmetry and reach such a state, so the difference between the two orders may be off by as much.", "HSEsol began from r²SCAN's result, and ran on a coarser k-mesh. Its energy is corrected to the usual mesh by the change that r²SCAN shows between the two, which in a metal leaves it uncertain by 5 to 20 meV per atom."], "values": {"volume_Å3_per_atom": 16.57, "density_g_per_cm3": 8.12, "formation_energy_eV_per_atom": 0.0, "band_gap_eV": 0.0, "magnetic_order": "ferromagnetic", "net_spin_moment_μB_per_formula_unit": 8.27, "largest_atomic_spin_moment_μB": 2.98}, "structure": {"cell": {"a": 5.319, "c": 20.281}, "sites": [["Fe", "18h", 0.1605, 0.8395, 0.4455], ["Sn", "6c", 0, 0, 0.103], ["Sn", "6c", 0, 0, 0.3307]], "relaxed_in": "HSEsol", "starting_structure": "a calculated one from the Materials Project", "before_relaxation": {"space_group": "R-3m", "cell": {"a": 5.327, "c": 20.003}, "sites": [["Fe", "18h", 0.1595, 0.8405, 0.4469], ["Sn", "6c", 0, 0, 0.1046], ["Sn", "6c", 0, 0, 0.3303]]}}, "notes_on_the_results": {"notes": ["Relaxed Fe₃Sn₂: space group R-3m, 10 atoms in the primitive cell, 16.57 Å³ per atom, 8.12 g/cm³", "Neighbours: Fe has 6 Fe (2 at 2.56, 2 at 2.66 and 2 at 2.76 Å) and 5 Sn at 2.67 to 2.88 Å. Sn1 has 9 Fe (6 at 2.67 and 3 at 2.88 Å). Sn2 has 6 Fe (3 at 2.73 and 3 at 2.76 Å) and 3 Sn at 3.07 Å.", "Formation energy: 0.000 eV per atom, from ferromagnetic bcc Fe (space group Im-3m) and grey Sn (space group Fd-3m).", "Magnetism: undecided, since HSEsol can't rank its best parallel and opposed orders. The results here are for the one that is ferromagnetic, with a net moment of 8.27 μB per formula unit (μ₀M = 1.164 T). The moments within atomic spheres, whose radii are about 0.4 of each atom's shortest bond and so grow with it, are Fe 2.98, Sn1 −0.12, Sn2 −0.07 μB. r²SCAN searched the magnetic orders from 11 collinear starts, and its best with opposed spins was then relaxed in HSEsol too. In HSEsol that lies 11.2 meV per Fe above parallel spins, give or take 33 on these k-meshes, which is too little to rank them. In r²SCAN itself, the best order with opposed spins lies 9.8 meV per Fe above parallel spins.", "r²SCAN had relaxed the crystal to 16.42 Å³ per atom.", "Band gap (HSEsol): none, so it is a metal."]}, "run_times": {"this_calculation": ["r²SCAN single point, 18 runs: from 7 s (10 atoms, 256 k-points, spin-polarised, light settings) to 76 s (10 atoms, 784 k-points, spin-polarised) on 4 vCPUs, summing to 8.3 min.", "r²SCAN single point, 2 runs (spin-polarised): 9 s (10 atoms, 675 k-points) and 15 s (20 atoms, 338 k-points) on 16 vCPUs (AMD EPYC).", "r²SCAN relaxation, 5 runs (spin-polarised): from 25 s (20 atoms, 121 k-points, 6 steps) to 3.2 min (10 atoms, 245 k-points, 6 steps) on 4 vCPUs, summing to 6.0 min.", "r²SCAN relaxation (20 atoms, 120 k-points, spin-polarised, 8 steps): 58 s on 16 vCPUs (Intel Xeon).", "HSEsol single point, 2 runs (10 atoms, 98 k-points, spin-polarised): 2.3 to 2.6 min each on 16 vCPUs (AMD EPYC).", "HSEsol single point, 2 runs (20 atoms, 49 k-points, spin-polarised): 4.3 to 5.6 min each on 32 vCPUs.", "HSEsol relaxation (10 atoms, 98 k-points, spin-polarised, 7 steps): 12 min on 16 vCPUs (AMD EPYC).", "HSEsol relaxation (20 atoms, 49 k-points, spin-polarised, 5 steps): 19 min on 32 vCPUs (Intel Xeon).", "Together these used 21 vCPU-hours."]}}